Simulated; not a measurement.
{"formula": "Tl3YBi2S6", "space_group": "C2/m", "property": "refractive index and optical absorption", "method": {"name": "r²SCAN+rVV10 by independent particles, moved to HSE06's gap, without excitons, local fields, phonons or spin–orbit coupling", "program": "dft", "known_error": "In our tests on 54 crystals with direct gaps over 1.2 eV, it missed the refractive index measured below the gap by 3% on average, while Abbe numbers were about a quarter too high, and absorption near the edge was often only half the measured."}, "notes": ["If p, d or f levels of Tl and Bi form a band edge, spin–orbit coupling mixes them, which can brighten a weak or forbidden transition, though not one that parity forbids, and can shrink the spread between polarisations.", "The onsets share the error of HSE06's gap. In our tests on 56 compounds of Tl, Pb or Bi, HSE06 without spin–orbit coupling missed the measured gap by 0.5 eV on average, and was usually too wide.", "Coordinates of k are in the reciprocal axes of the conventional cell.", "The remaining notes are on the crystal's structure and ground state.", "Without spin–orbit coupling, the gap in r²SCAN+rVV10 of a compound of Pb, Bi or Po can be far wider than the real one, as it is in PbTe and Bi₂Te₃.", "With spin–orbit coupling a gap in r²SCAN+rVV10 is usually too narrow, so it needn't be nearer the real one than the gap without."], "caution": "Some of these results are doubtful; see the notes after them.", "values": {"refractive_index_at_long_wavelengths": 3.15, "electronic_permittivity": 9.95, "refractive_index_at_589_nm": 3.79, "refractive_index_at_589_nm_by_polarisation": {"along b": 3.78, "at 54° from c": 3.78, "at 36° from a": 3.81}, "birefringence_at_long_wavelengths": 0.043, "birefringence_at_589_nm": 0.03, "abbe_number": null, "onset_of_direct_absorption_at_1_per_μm_eV": 2.11, "onset_above_band_gap_eV": 0.6, "onset_of_direct_absorption_at_10_per_μm_eV": 2.55, "direct_absorption_at_589_nm_per_μm": 0.87, "efficiency_of_an_ideal_solar_cell_0.5_μm_thick_by_direct_absorption_percent": 13.7}, "structure": {"cell": {"a": 7.045, "b": 12.206, "c": 7.747, "beta": 107.63}, "sites": [["Tl", "2a", 0, 0, 0], ["Tl", "4g", 0, 0.3327, 0], ["Y", "2d", 0, 0.5, 0.5], ["Bi", "4h", 0, 0.1665, 0.5], ["S", "4i", 0.2437, 0, 0.7078], ["S", "8j", 0.2315, 0.3372, 0.7071]], "relaxed_in": "r²SCAN+rVV10", "starting_structure": "a calculated one from the Alexandria database"}, "ground_state": {"method": "r²SCAN+rVV10", "program": "dft", "energy_above_hull_meV_per_atom": 0, "magnetic_order": "none"}, "notes_on_the_results": {"notes": ["Every transition is moved up by 0.33 eV, which makes the least direct gap 1.96 eV, as in HSE06. The band gap in HSE06 is 1.52 eV, and without phonons nothing is absorbed between the two.", "The transition across r²SCAN+rVV10's least direct gap, at the zone-boundary point k = (0, 1, 0), is forbidden or nearly so: its Kane energy 2|p|²/m is under 0.01 eV. The first transition at that point whose mean Kane energy is 1 eV or more lies 0.07 eV higher.", "Some polarisation reaches 1 per μm at 2.07 eV, and at 2.27 eV all of them do, a spread of 0.20 eV. The first polarisation lies along a and the last nearly perpendicular to the ab plane, 88° apart.", "Up to 9 eV, the mean ε₂, smoothed by 0.1 eV, has a peak of 22 at 3.9 eV.", "Light of 589 nm lies above the direct gap, so the index there is the real part of a complex one, which we haven't tested and which can change fast with the wavelength. The mean index rises by 0.6024 from 656 to 486 nm, for an Abbe number of 4.6, which doesn't count, since the crystal absorbs at or near those wavelengths.", "Sunlight (AM1.5G) offers 28.5 mA/cm² above the band gap of 1.52 eV, of which a film 500 nm thick on a mirror, with no reflection at its front, absorbs 12.5 by direct transitions. With only the radiative loss of a perfect absorber with that gap, a film's efficiency would be 13.7%. With so indirect a gap a real film also absorbs with a phonon's help, as silicon does, and could be far more efficient.", "Spin–orbit coupling, which is left out, narrows the least direct gap by 0.39 eV, and may move the onsets by as much. The absorption at 589 nm could then be much stronger. A solar cell's efficiency could be far from this one."]}, "run_times": {"this_property": ["HSE06 single point with band energies (12 atoms, 48 k-points, bands at 4 k-points): 33 s on 16 vCPUs (Intel Xeon).", "r²SCAN+rVV10 single point with independent-particle optics (12 atoms, 4×4×4 k-mesh, 121 bands, k·p interpolation between the k-points): 38 s on 4 vCPUs (AMD EPYC).", "r²SCAN+rVV10 single point with independent-particle optics (12 atoms, 4×4×4 k-mesh, 1 k-point for the optics, 27 empty bands): 18 s on 4 vCPUs (AMD EPYC).", "Together these used 13 vCPU-minutes."]}}